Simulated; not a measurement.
{"material": "amorphous In₂O₃", "defect": "interstitial Na", "method": "These results are calculated by density functional theory, in the hybrid HSE06 unless a key names another functional. The film is modelled by 6 periodic cells, with no surface, which were chosen from 8 for a low energy and a wide gap. First the learned potential PET-MAD-S 1.6 quenched them from the melt at about 60 K/ps, with springs to keep hot anions from pairing. r²SCAN then aged each by keeping whichever of over 100 local disturbances lowered it, and r²SCAN+rVV10 relaxed it to zero stress. Plain r²SCAN then relaxed its atoms once more. Each site is a random hollow of a cell. The film only relaxes about the defect, and isn't melted or annealed with it, so an impurity that was there during growth may be bonded otherwise. The search can move the defect by a bond or more, and to another place at each charge. Our plane-wave PAW DFT code relaxed each charge at fixed volume and spin, first in r²SCAN (500 eV) from distorted starts and from the neighbouring charges' structures, and then in HSE06 (450 eV) from the best of those, at the k-point (¼, ¼, ¼), with Γ too for the band edges. Spin–orbit coupling and zero-point motion are left out. Charged cells have Kumagai and Oba's correction, and vertical levels that of Gake et al., both in our own code, with the film's dielectric constants from perturbation theory in r²SCAN, at Γ in one to three of its cells.", "known_error": "In our tests, mostly on vacancies, H and main-group guests in oxides and nitrides, a site's thermodynamic level in HSE06 moved by 0.05 eV in VASP at the same structures (root mean square), by 0.2 in a cell four times as large, and by 0.2 with 60% more starts, which moved a mean of six sites by 0.1. Most hardly moved, and a few by 1 eV or more. Those starts moved HSE06's vertical levels by 0.4 eV, and formation energies in both HSE06 and r²SCAN by 0.2, apart from two sites in Si₃N₄. Where we compared them, HSE06's gaps of such cells lay from about 1.5 eV under measured ones (SiO₂ and AlN) to about 1 over (Nb₂O₅), so whether a level near an edge is in a real film's gap isn't settled.", "check_against_measurements": "In HSE06, eleven vertical levels in amorphous oxides were 0.9 eV from measured absorption, photoemission and detrapping energies (root mean square), which misses our bar of 0.6, though an absorption also has the attraction that these leave out. The error in a change was 1.2 eV, against 2.1 for predicting none. HSE06's thermodynamic levels in two silicate glasses failed against redox potentials in melts: under 80% of pairs were in order, and changes were worse than predicting none. A melt compensates each charge and these cells don't, and the errors follow the defect's charge, by about 1 eV for each unit.", "definitions": "A level is the Fermi level at which two relaxed charges are equal in energy, whatever barrier lies between them. A vertical level keeps the atoms of its first charge, and has no attraction between electron and hole. Each method's edges are its own highest filled and lowest empty levels of the same cell with nothing added. They can be tail states, and they and the film's own traps can lie on the miscoordinated atoms that a fast quench leaves. U is the level at which a charge gains an electron less that at which it loses one. It is given only at sites where every carrier is on or beside the defect, and the spin on the Na changes in both steps with no bond between anions made or broken, so its mean needn't be the difference of the mean levels. A carrier counts as spread if under about half of it lies in a sphere of 15 atoms' volume. So small a cell can't hold a shallow, hydrogen-like state. A state with no unpaired electron is spin-restricted. Each method has its own state of each charge, which is the lowest that it found, except that one with a spread carrier has to be 0.7 eV lower to count, and one with a carrier trapped elsewhere 0.5 eV. Charges that weren't tried can be lower, as the film itself can trap further carriers. A bond is any contact within 0.45 Å of the covalent radii's sum that no third atom bridges at over 80°. Formation energies have the Fermi level at the method's own valence edge, and exchange atoms with bcc Na. They leave out what the glass itself gained, where undoing the defect shows a gain. If the Na held all the change, its formal valence would be the charge. An atom's spin or share is that in its Voronoi cell.", "charges_tried": ["+1", "0"], "site": "6 of 6", "place_angstrom": [1.91, 5.4, 8.05], "the_host_cells_atoms_by_number_of_bonds_in_r2scan": {"In": {"4": 2, "5": 14, "6": 26}, "O": {"3": 18, "4": 45}}, "structure_before_relaxing_made_from_the_r2scan_host": {"lattice_angstrom": [[11.259, -0.035, -0.654], [-0.027, 11.028, 0.091], [-0.638, 0.089, 11.024]], "positions_angstrom": {"In1": [0.72, 10.88, 9.2], "In2": [7.15, 8.45, 10.65], "In3": [4.49, 6.58, 10.65], "In4": [0.12, 1.04, 3.7], "In5": [6.17, 4.48, 4.5], "In6": [6.63, -0.08, 4.91], "In7": [7.61, 6.42, 7.94], "In8": [10.41, 7.83, 2.29], "In9": [1.18, 4.99, 9.66], "In10": [8.27, 10.17, 2.39], "In11": [10.81, 8.02, 9.07], "In12": [3.63, 9.6, 10.62], "In13": [7.71, 7.74, 4.87], "In14": [8.23, 2.53, 2.06], "In15": [1.79, 7.67, 4.61], "In16": [1.99, 6.27, 1.59], "In17": [2.97, 4.67, 5.1], "In18": [6.49, 0.82, 10.46], "In19": [0.87, 2.53, 6.79], "In20": [9.32, 2.75, 8.66], "In21": [5.06, 8.12, 2.64], "In22": [4.71, 7.29, 5.83], "In23": [-0.7, 5.95, 6.53], "In24": [1.87, 10.05, 2.02], "In25": [1.62, 2.41, 0.79], "In26": [3.01, 10.61, 6.04], "In27": [4.08, 4.63, 8.11], "In28": [4.63, 3.55, 1.15], "In29": [5.5, 9.62, 8.06], "In30": [9.04, 2.07, 5.19], "In31": [2.17, 7.76, 7.84], "In32": [10.31, 10.77, -0.1], "In33": [6.56, 4.09, 10.12], "In34": [7.63, 5.96, 1.83], "In35": [10.71, 9.65, 5.24], "In36": [3.25, 1.99, 3.69], "In37": [8.71, 10.1, 7.73], "In38": [10.16, 5.12, -0.29], "In39": [6.27, 1.98, 7.12], "In40": [0.11, 4.35, 3.65], "In41": [3.28, 1.84, 8.97], "In42": [5.28, 0.47, 1.94], "O43": [10.8, 5.76, 1.65], "O44": [1.98, 3.65, 8.28], "O45": [2.46, 2.71, 5.44], "O46": [6.4, 7.57, 1.16], "O47": [0.03, 9.66, 11.04], "O48": [4.36, 3.42, 9.99], "O49": [8.71, 8.06, 8.79], "O50": [2.01, 0.73, 7.52], "O51": [0.33, 6.61, 8.25], "O52": [1.97, 5.71, 3.6], "O53": [1.72, 1.25, 10.27], "O54": [8.78, 3.69, 0.42], "O55": [10.75, 9.52, 7.48], "O56": [9.86, 0.67, 8.89], "O57": [3.73, 7.26, 1.06], "O58": [8.85, 0.79, 0.81], "O59": [7.88, 0.71, 6.55], "O60": [6.47, 7.98, 6.83], "O61": [3.58, 1.78, 1.6], "O62": [7.17, 2.28, 9.05], "O63": [5.83, 5.66, 8.89], "O64": [2.01, 9.12, 9.42], "O65": [6.0, 6.63, 4.13], "O66": [10.35, 10.03, 3.13], "O67": [0.6, 0.63, 1.64], "O68": [1.29, 2.82, 2.88], "O69": [7.2, 10.22, 9.25], "O70": [0.07, 6.41, 10.91], "O71": [4.99, 0.82, 3.92], "O72": [8.54, 7.45, 2.99], "O73": [7.96, 0.91, 3.56], "O74": [4.39, 3.87, 3.46], "O75": [1.46, 9.16, 6.14], "O76": [-1.11, 3.02, 7.43], "O77": [10.92, 0.86, 5.14], "O78": [4.58, 0.19, 9.49], "O79": [11.7, 4.45, 5.03], "O80": [3.84, 8.84, 7.1], "O81": [8.66, 9.43, 5.66], "O82": [3.89, 9.91, 1.58], "O83": [-0.4, 3.61, 10.58], "O84": [6.63, 9.36, 3.66], "O85": [3.76, 8.4, 4.26], "O86": [5.19, 0.07, 6.49], "O87": [10.0, 2.68, 3.29], "O88": [10.95, 7.44, 4.43], "O89": [6.58, 10.27, 0.96], "O90": [7.65, 4.31, 3.07], "O91": [8.5, 6.41, -0.04], "O92": [9.36, 9.09, 0.81], "O93": [2.63, 6.5, 6.2], "O94": [7.21, 3.11, 5.65], "O95": [1.22, 8.18, 2.58], "O96": [2.67, 4.4, 0.62], "O97": [8.54, 6.17, 6.06], "O98": [4.43, 2.69, 7.41], "O99": [2.13, 0.1, 3.97], "O100": [5.13, 8.39, 9.74], "O101": [6.36, 2.08, 1.05], "O102": [3.0, 6.17, 9.16], "O103": [8.54, 4.75, 8.85], "O104": [4.83, 5.14, 6.11], "O105": [6.05, 4.98, 0.72], "Na106": [1.91, 5.4, 8.05]}}, "gap_in_hse06_ev": 1.91, "gap_in_r2scan_ev": 0.88, "levels": [{"charges": "+1/0", "above_valence_edge_in_hse06_ev": null, "below_conduction_edge_in_hse06_ev": null, "notes_on_hse06": ["Here there is no value, as a carrier is spread over the cell at charge 0."]}], "states_in_hse06": [{"charge": "+1", "unpaired_electrons": 0, "lowest_of_the_charges_tried_at_fermi_levels": "throughout the gap", "formation_energy_in_r2scan_ev": -1.61, "correction_included_in_hse06_ev": 0.19, "bonds_of_the_added_Na": "O at 2.11, O at 2.12, O at 2.14, O at 2.26, O at 2.60 Å", "unpaired_electrons_tried_in_either_method": [0], "starts": {"HSE06": 1, "r²SCAN": 6}, "largest_force_ev_per_angstrom": 0.014, "relaxed_positions_of_atoms_that_moved_over_0.15_angstrom": {"In5": [6.41, 4.59, 4.62], "In9": [1.22, 4.86, 9.82], "In11": [10.72, 7.9, 8.95], "In12": [3.81, 9.75, 10.59], "In13": [7.6, 7.85, 4.84], "In17": [3.35, 4.83, 4.88], "In19": [0.85, 2.35, 6.79], "In23": [-1.04, 6.19, 6.37], "In24": [1.84, 9.81, 1.58], "O43": [10.95, 5.7, 1.62], "O44": [1.88, 3.55, 8.37], "O45": [2.28, 3.14, 5.43], "O47": [-0.09, 9.52, 10.96], "O51": [0.26, 6.68, 8.04], "O53": [1.8, 1.13, 10.34], "O57": [3.66, 7.18, 1.16], "O67": [0.66, 0.47, 1.63], "O72": [8.57, 7.32, 3.08], "O74": [4.58, 3.85, 3.51], "O76": [-1.08, 2.74, 7.52], "O78": [4.67, 0.28, 9.4], "O79": [11.07, 4.48, 5.03], "O81": [8.76, 9.29, 5.74], "O97": [8.21, 6.09, 5.95], "O99": [2.14, 0.3, 4.27], "O104": [4.99, 5.23, 6.18], "Na106": [1.43, 5.08, 6.95]}}, {"charge": "0", "unpaired_electrons": 1, "carriers": "some spread over the cell", "bonds_of_the_added_Na": "O at 2.11, O at 2.12, O at 2.14, O at 2.26, O at 2.60 Å", "atoms_with_most_spin": [{"atom": "In24", "spin": 0.02, "from_the_added_atom_angstrom": 7.2, "bonds": "O at 2.04, O at 2.04, O at 2.08, O at 2.13 Å"}], "unpaired_electrons_tried_in_either_method": [1], "starts": {"HSE06": 2, "r²SCAN": 14}, "largest_force_ev_per_angstrom": 0.019, "relaxed_positions_of_atoms_that_moved_over_0.15_angstrom": {"In5": [6.43, 4.6, 4.63], "In9": [1.22, 4.86, 9.82], "In11": [10.72, 7.89, 8.95], "In12": [3.8, 9.75, 10.58], "In13": [7.59, 7.84, 4.83], "In17": [3.36, 4.82, 4.88], "In19": [0.85, 2.34, 6.79], "In23": [-1.05, 6.19, 6.38], "In24": [1.83, 9.82, 1.58], "O43": [10.94, 5.7, 1.63], "O44": [1.88, 3.55, 8.36], "O45": [2.27, 3.14, 5.42], "O47": [-0.09, 9.52, 10.95], "O51": [0.26, 6.66, 8.04], "O53": [1.8, 1.13, 10.34], "O57": [3.66, 7.17, 1.16], "O67": [0.65, 0.47, 1.62], "O72": [8.57, 7.31, 3.08], "O74": [4.59, 3.84, 3.51], "O76": [-1.08, 2.75, 7.51], "O78": [4.67, 0.28, 9.4], "O79": [11.07, 4.47, 5.03], "O81": [8.75, 9.28, 5.74], "O97": [8.2, 6.08, 5.94], "O99": [2.14, 0.3, 4.26], "O104": [4.99, 5.23, 6.18], "Na106": [1.42, 5.07, 6.94]}}]}